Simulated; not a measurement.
{"formula": "BaCa(BO3)F", "space_group": "Cm", "property": "Seebeck coefficient against doping and temperature", "of": {"carriers": "holes"}, "method": {"name": "Boltzmann equation at a constant relaxation time, on HSE06's bands with spin–orbit coupling, as our own script fitted them to its levels and r²SCAN's", "program": "The DFT code and BoltzTraP2 26.3.1", "known_error": "In our only tests with gaps over 1 eV in r²SCAN, on three oxides and TiCoSb, whose gaps reach 2.2 eV, it fell short of all 14 measured coefficients, typically by a third."}, "notes": ["BoltzTraP2 interpolated the bands from 189 k-points that symmetry leaves distinct, and misses further points near the edges by about 1 meV.", "Each mass is that of one parabolic band with as many holes and the same conductivity or Seebeck coefficient.", "The values without an axis are for grains of all orientations side by side. In so low a symmetry the axes are the conductivity's principal ones, which are found anew at each doping and temperature.", "While one sign of carrier conducts, the coefficient depends on how the relaxation time changes with energy, and not on its length. The second set of values has scattering in proportion to the density of states, which in doped crystals missed measurements by more, nearly always falling short, and sometimes had the wrong sign.", "The highest power factor is sought among the dopings of 10¹⁷ to 10²¹ per cm³ that give the coefficient the carriers' own sign, and leave the Fermi level within 0.5 eV of the gap.", "Doping only moves the Fermi level in the static crystal's bands, which is crude at 10²¹ per cm³. Phonon drag and polarons are left out, and whether the crystal can be so doped or so heated isn't calculated.", "The remaining notes are on the crystal's structure and ground state.", "The gap in r²SCAN is typically 20 to 30% too narrow, by our tests."], "structure": {"cell": {"a": 8.764, "b": 15.894, "c": 4.416, "beta": 90.69}, "sites": [["Ba", "2a", 0, 0, 0], ["Ba", "4b", 0.0787, 0.3494, 0.9376], ["Ca", "2a", 0.3355, 0, 0.4914], ["Ca", "4b", 0.4087, 0.3056, 0.4378], ["B", "2a", 0.7095, 0, 0.4639], ["B", "4b", 0.2193, 0.1629, 0.4528], ["O", "2a", 0.5913, 0, 0.6677], ["O", "4b", 0.1203, 0.0951, 0.4674], ["O", "4b", 0.1611, 0.244, 0.4467], ["O", "4b", 0.2697, 0.4252, 0.3629], ["O", "4b", 0.3756, 0.1508, 0.4449], ["F", "2a", 0.3105, 0, 0.9903], ["F", "4b", 0.4001, 0.3069, 0.9363]], "relaxed_in": "r²SCAN", "starting_structure": "a calculated one from the Materials Project"}, "values": {"net_doping_per_cm3": [1e+18, 1e+19, 1e+20, 1e+21], "seebeck_coefficient_microvolt_per_K": {"300 K": [662, 464, 269, 89], "600 K": [717, 519, 320, 116], "900 K": [734, 536, 337, 129]}, "seebeck_coefficient_with_scattering_by_density_of_states_microvolt_per_K": {"300 K": [590, 392, 200, 40], "600 K": [672, 474, 276, 80], "900 K": [704, 506, 307, 102]}, "seebeck_coefficient_by_axis_microvolt_per_K": {"best conducting": {"300 K": [662, 464, 270, 88], "600 K": [717, 518, 320, 115], "900 K": [734, 535, 336, 128]}, "second": {"300 K": [665, 467, 272, 90], "600 K": [718, 519, 320, 116], "900 K": [734, 536, 337, 129]}, "third": {"300 K": [636, 439, 245, 89], "600 K": [716, 518, 320, 126], "900 K": [739, 540, 342, 138]}}, "conductivity_over_relaxation_time_1e18_per_ohm_m_s": {"300 K": [0.0074, 0.074, 0.71, 5.4], "600 K": [0.0044, 0.044, 0.43, 3.3], "900 K": [0.0029, 0.029, 0.28, 2.3]}, "conductivity_over_relaxation_time_by_axis_1e18_per_ohm_m_s": {"best conducting": {"300 K": [0.011, 0.11, 1.1, 8.4], "600 K": [0.0067, 0.067, 0.66, 5.1], "900 K": [0.0045, 0.045, 0.44, 3.5]}, "second": {"300 K": [0.0092, 0.092, 0.89, 6.9], "600 K": [0.0055, 0.055, 0.54, 4.2], "900 K": [0.0037, 0.037, 0.36, 2.9]}, "third": {"300 K": [0.0016, 0.016, 0.15, 0.93], "600 K": [0.00088, 0.0087, 0.085, 0.65], "900 K": [0.00059, 0.0059, 0.058, 0.47]}}, "fermi_level_below_the_valence_band_top_eV": {"300 K": [-0.14, -0.08, -0.01, 0.07], "600 K": [-0.34, -0.22, -0.1, 0.04], "900 K": [-0.56, -0.38, -0.2, 0.0]}, "conductivity_mass_in_electron_masses": {"300 K": [3.8, 3.8, 4.0, 5.2], "600 K": [6.4, 6.5, 6.6, 8.4], "900 K": [9.7, 9.7, 9.9, 12]}, "seebeck_mass_in_electron_masses": {"300 K": [3.7, 3.7, 3.7, 3.1], "600 K": [2.8, 2.8, 2.8, 2.2], "900 K": [2.2, 2.1, 2.1, 1.6]}, "highest_power_factor_over_relaxation_time_1e10_W_per_m_K2_s": {"300 K": 6.6, "600 K": 6.2, "900 K": 4.9}, "doping_at_that_power_factor_per_cm3": {"300 K": 3e+20, "600 K": 4e+20, "900 K": 4e+20}, "seebeck_coefficient_at_that_power_factor_microvolt_per_K": {"300 K": 171, "600 K": 196, "900 K": 204}, "gap_of_these_bands_eV": 5.64}, "ground_state": {"method": "r²SCAN", "program": "dft", "energy_above_hull_meV_per_atom": 7, "magnetic_order": "none"}, "notes_on_the_results": {"notes": ["The bands are r²SCAN's, corrected by a fit to HSE06's own levels at 38 k-points. Near the edges the fit misses a point that is left out of it by about 2 meV, on average.", "The bands have a gap of 5.64 eV, against a gap of 4.53 eV in r²SCAN with spin–orbit coupling.", "Within 0.3 eV of their top, the valence bands have maxima at the zone-boundary point k = (0, 0, 0.5) (one valley). Here k is in the reciprocal axes of the conventional cell. Valleys with a barrier of under 15 meV between them count as one.", "The remaining notes are on the crystal's structure and ground state.", "The crystal's relaxation began in space group P1 with 21 atoms in the primitive cell, and ended within 0.03 Å of the higher symmetry of space group Cm."]}, "run_times": {"this_property": ["r²SCAN+SOC single point with band energies, 6 runs (21 atoms, 36 k-points): from 28 s (bands at 8 k-points) to 2.4 min (bands at 70 k-points) on 16 vCPUs (Intel Xeon), summing to 8.1 min.", "Gaussian-process model of a hybrid's correction to the bands, 3 runs: 2 s each on 4 vCPUs (AMD EPYC), summing to 6 s.", "HSE06+SOC single point with band energies, 2 runs (21 atoms, 12 k-points, light settings): 9.1 min (bands at 12 k-points) and 11 min (bands at 18 k-points) on 16 vCPUs (Intel Xeon).", "BoltzTraP2, band interpolation and Boltzmann transport (21 atoms, 28 bands, 189 irreducible k-points): 8 s on 4 vCPUs (AMD EPYC).", "BoltzTraP2, band interpolation and search for valleys (21 atoms, 28 bands, 189 irreducible k-points): 3 s on 4 vCPUs (AMD EPYC).", "Together these used 7.5 vCPU-hours."]}}